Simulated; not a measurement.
{"formula": "Sc3GeSe2", "space_group": "Immm", "property": "relaxed structure and formation energy", "method": {"name": "r²SCAN", "program": "dft", "known_error": "On compounds other than oxides and halides in our tests, it missed measured formation enthalpies by 0.06 eV per atom and volumes by 1.6% on average. Its competing phases and elements may have used any of our builds. Put on one zero, their energies agreed within 0.13 meV per atom in nine of ten, but about one magnetic run in fifty ended in another state."}, "notes": ["A learned potential took the relaxation's first steps, and DFT finished it. No distortion of lower symmetry was looked for, except any that an order of spins or orbitals brings, so the crystal may be unstable against one.", "The hull is built from a list of measured and predicted phases of these elements, in the same method. Most of those were relaxed by a learned potential and then loosely by DFT, which in a few left the potential's cell as it was.", "In our tests the cohesive energies of 22 transition metals missed by 0.4 eV per atom on average, and a compound carries its elements' errors in proportion.", "The states at the Fermi level are averaged over about 0.1 eV.", "A label such as Sc1 counts that element's sites, in the structure's order.", "The formation energy is relative to hcp Sc (ferromagnetic in r²SCAN, unlike the real metal; the moments lower that metal by about 40 meV per Sc atom), diamond Ge and trigonal Se.", "Our list of phases has no other structure of this formula, so none was compared."], "values": {"formation_energy_eV_per_atom": -1.603, "energy_above_hull_meV_per_atom": 0, "cohesive_energy_eV_per_atom": 5.11, "band_gap_eV": 0.0, "states_at_fermi_level_per_eV_per_atom": 0.31, "unenhanced_sommerfeld_coefficient_mJ_per_K2_per_mol_of_atoms": 0.74, "density_g_per_cm3": 4.9, "volume_Å3_per_atom": 20.66, "magnetic_order": "none", "dimensions_of_bonding": 3, "is_polar": false, "nearest_neighbours_Å": {"Sc–Ge": 2.67, "Sc–Se": 2.74}, "neighbours": {"Sc1": "2 Ge at 2.73 Å and 4 Se at 2.77 Å", "Sc2": "2 Ge at 2.67 Å and 4 Se (2 at 2.74 and 2 at 2.81 Å)", "Ge": "6 Sc (4 at 2.67 and 2 at 2.73 Å) [octahedron]", "Se": "6 Sc (2 at 2.74, 2 at 2.77 and 2 at 2.81 Å) [SeSc₆ octahedron]"}, "shortest_distances_of_other_pairs_Å": {"Sc–Sc": 3.68, "Ge–Ge": 3.88}, "lowest_mixture_of_other_formulas": [{"formula": "Sc4GeSe3", "space_group": "I4/mmm", "share_of_atoms": 0.667, "formation_energy_eV_per_atom": -1.664, "structure_is_from": "Alexandria"}, {"formula": "Sc2GeSe", "space_group": "R-3m", "share_of_atoms": 0.333, "formation_energy_eV_per_atom": -1.424, "structure_is_from": "Alexandria"}], "energy_above_that_mixture_meV_per_atom": -19}, "structure": {"cell": {"a": 3.876, "b": 5.466, "c": 11.701}, "sites": [["Sc", "2a", 0, 0, 0], ["Sc", "4i", 0, 0, 0.3427], ["Ge", "2d", 0.5, 0, 0.5], ["Se", "4j", 0.5, 0, 0.169]], "relaxed_in": "r²SCAN", "before_relaxation": {"source": "a calculated one from the Open Quantum Materials Database", "space_group": "Immm", "cell": {"a": 3.888, "b": 5.478, "c": 11.696}, "sites": [["Sc", "2a", 0, 0, 0], ["Sc", "4i", 0, 0, 0.3413], ["Ge", "2d", 0.5, 0, 0.5], ["Se", "4j", 0.5, 0, 0.1688]]}}, "notes_on_the_results": {"notes": ["Through its 4 Se, Sc1 shares edges with 4 Sc, and corners with 12 Sc (Sc–Se–Sc 88 to 179°). Through its 4 Se, Sc2 shares edges with 5 Sc, and corners with 10 Sc (Sc–Se–Sc 87 to 179°). That count leaves out Ge.", "The relaxed crystal is itself among the listed phases, one from OQMD.", "No lower state came from starting with parallel spins."]}, "run_times": {"relaxation_and_ground_state": ["The learned potential PET-MAD, first guess at the structure, which DFT may not use (6 atoms): 7 s on 4 vCPUs (AMD EPYC).", "r²SCAN single point, 5 runs (6 atoms): from 6 s (243 k-points, light settings) to 19 s (960 k-points) on 4 vCPUs (AMD EPYC), summing to 57 s.", "r²SCAN relaxation (6 atoms, 320 k-points, 5 steps): 12 s on 4 vCPUs (AMD EPYC).", "r²SCAN single point with band energies (6 atoms, 360 k-points, bands at 307 k-points): 8 s on 16 vCPUs (AMD EPYC).", "Together these used 7.2 vCPU-minutes."]}}